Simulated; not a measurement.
{"formula": "Hg4As2O7", "space_group": "Pnma", "property": "relaxed structure and formation energy", "method": {"name": "r²SCAN", "program": "dft", "known_error": "On oxides and halides in our tests, it missed measured formation enthalpies by 0.07 eV per atom and volumes by 1% on average. Its competing phases and elements may have used any of our builds. Put on one zero, their energies agreed within 0.13 meV per atom in nine of ten, but about one magnetic run in fifty ended in another state."}, "notes": ["A learned potential took the relaxation's first steps, and DFT finished it. No distortion of lower symmetry was looked for, except any that an order of spins or orbitals brings, so the crystal may be unstable against one.", "The values with spin–orbit coupling rest on a further run, with no atom moved. All the others leave it out.", "The hull is built from a list of measured and predicted phases of these elements, in the same method. Most of those were relaxed by a learned potential and then loosely by DFT, which in a few left the potential's cell as it was.", "A label such as Hg1 counts that element's sites, in the structure's order.", "The gap in r²SCAN is typically 20 to 30% too narrow, by our tests."], "structure": {"cell": {"a": 9.998, "b": 12.291, "c": 7.348}, "sites": [["Hg", "8d", 0.0087, 0.0969, 0.0593], ["Hg", "8d", 0.106, 0.0482, 0.5534], ["As", "4c", 0.241, 0.25, 0.7763], ["As", "4c", 0.3057, 0.25, 0.1833], ["O", "4c", 0.0874, 0.25, 0.8655], ["O", "4c", 0.3607, 0.25, 0.9503], ["O", "4c", 0.4583, 0.25, 0.287], ["O", "8d", 0.2262, 0.6361, 0.1558], ["O", "8d", 0.2303, 0.1311, 0.217]], "relaxed_in": "r²SCAN", "before_relaxation": {"source": "a measured one from the Crystallography Open Database", "space_group": "Pnma", "cell": {"a": 9.98, "b": 12.204, "c": 7.237}, "sites": [["Hg", "8d", 0.01, 0.0975, 0.0532], ["Hg", "8d", 0.1069, 0.047, 0.5477], ["As", "4c", 0.2407, 0.25, 0.7729], ["As", "4c", 0.3055, 0.25, 0.1843], ["O", "4c", 0.0874, 0.25, 0.8613], ["O", "4c", 0.3562, 0.25, 0.9462], ["O", "4c", 0.4586, 0.25, 0.2879], ["O", "8d", 0.2282, 0.6356, 0.1527], ["O", "8d", 0.2298, 0.1306, 0.2167]]}}, "values": {"formation_energy_eV_per_atom": -0.902, "energy_above_hull_meV_per_atom": 9, "cohesive_energy_eV_per_atom": 3.02, "band_gap_eV": 1.68, "gap_is_direct": true, "least_direct_gap_eV": 1.68, "density_g_per_cm3": 7.83, "volume_Å3_per_atom": 17.36, "magnetic_order": "none", "formation_energy_with_spin_orbit_eV_per_atom": -0.897, "band_gap_with_spin_orbit_eV": 1.69, "least_direct_gap_with_spin_orbit_eV": 1.69, "dimensions_of_bonding": 3, "is_polar": false, "nearest_neighbours_Å": {"As–O": 1.66, "Hg–O": 2.13}, "neighbours": {"Hg1": "4 O (3 at 2.25 to 2.54 and 1 at 2.87 Å) and 1 Hg at 2.54 Å [HgO₄, all to one side, with angles of 74 to 160°; 1 more O at 3.26 Å]", "Hg2": "1 O at 2.13 Å and 1 Hg at 2.55 Å (O–Hg–Hg 176°) [2 more O at 2.95 to 3.00 Å]", "As1 and As2": "4 O at 1.66 to 1.80 Å [AsO₄ tetrahedron, angles 99 to 123°]", "O1 and O3": "1 As at 1.67 to 1.71 Å and 2 Hg at 2.25 to 2.49 Å", "O2": "2 As at 1.75 and 1.80 Å (119° apart)", "O4": "1 As at 1.69 Å and 2 Hg at 2.13 and 2.87 Å", "O5": "1 As at 1.66 Å and 1 Hg at 2.54 Å (As–O–Hg 118°)"}, "lowest_mixture_of_other_formulas": [{"formula": "Hg3AsO4", "space_group": "P2_1/c", "share_of_atoms": 0.615, "formation_energy_eV_per_atom": -0.821, "structure_is_from": "the Materials Project"}, {"formula": "HgAsO3", "space_group": "P-31m", "share_of_atoms": 0.385, "formation_energy_eV_per_atom": -1.055, "structure_is_from": "the Materials Project"}], "energy_above_that_mixture_meV_per_atom": 9}, "measured": ["Measured at an unlisted temperature: a = 9.980 Å, b = 12.204 Å and c = 7.237 Å (Weil, Zeitschrift für anorganische und allgemeine Chemie 630, 213, 2004; COD 1536399). The relaxed volume is 2.4% larger. In the measured cell, the relaxed fractional coordinates put every atom within 0.06 Å of its measured place.", "Measured: volume 16.95 Å³/atom (diffraction)."], "notes_on_the_results": {"notes": ["Through its 4 O, Hg1 shares an edge with 1 Hg, and corners with 1 Hg (Hg–O–Hg 111°) and 4 As. Through its 1 O, Hg2 shares corners with 1 Hg (Hg–O–Hg 111°) and 1 As. Through its 4 O, As1 shares corners with 6 Hg and 1 As (As–O–As 119°). Through its 4 O, As2 shares corners with 4 Hg and 1 As (As–O–As 119°).", "The formation energy is relative to solid Hg, black As (not its usual form) and O₂ molecules.", "Another structure of this formula, one built by analogy with a form of Hg₄P₂O₇, in space group P2/c, lies 5 meV per atom above the crystal, which counts as a tie, and its volume is about 3% larger.", "The relaxed crystal is itself among the listed phases, one from the Materials Project, and the Materials Project or the COD lists a sample in its space group.", "No moments survive from a start with parallel spins.", "The band gap is direct, at Γ."]}, "run_times": {"relaxation_and_ground_state": ["The learned potential PET-MAD, first guess at the structure, which DFT may not use (52 atoms): 15 s on 4 vCPUs (AMD EPYC).", "r²SCAN single point (52 atoms, 12 k-points, spin-polarised): 12 s on 16 vCPUs (AMD EPYC).", "r²SCAN single point (52 atoms, 8 k-points): 16 s on 4 vCPUs (AMD EPYC).", "r²SCAN relaxation, 2 runs (52 atoms): 22 s (12 k-points, 8 steps) and 39 s (54 k-points, 2 steps) on 16 vCPUs.", "r²SCAN single point with band energies, 2 runs (52 atoms, 12 k-points): 15 s (bands at 4 k-points) and 26 s (bands at 47 k-points) on 16 vCPUs.", "r²SCAN+SOC single point with band energies (52 atoms, 8 k-points, bands at 12 k-points): 78 s on 16 vCPUs (Intel Xeon).", "Together these used 53 vCPU-minutes."]}}